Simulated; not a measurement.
{"formula": "La2Pd5Ga", "space_group": "I4mm", "property": "plasma frequency and Fermi velocity", "method": {"name": "r²SCAN", "program": "The DFT code and BoltzTraP2 26.3.1", "known_error": "In our tests on 28 metals, its plasma frequencies missed the measured ones by 13% in the median and were mostly too high, most of all in the magnets Fe and FeSn, at 1.7 and 2.6 times the measured."}, "notes": ["BoltzTraP2 interpolated the bands from 288 irreducible k-points. The sums over the Fermi surface are at 300 K, without spin–orbit coupling. The plasma frequency is Drude's, unscreened. All electrons are taken to have one mean free path λ, which isn't calculated. Correlations that make electrons heavier are left out."], "structure": {"cell": {"a": 6.242, "c": 8.46}, "sites": [["La", "4b", 0, 0.5, 0], ["Pd", "2a", 0, 0, 0.0214], ["Pd", "8c", 0.2222, 0.2222, 0.2555], ["Ga", "2a", 0, 0, 0.7249]], "relaxed_in": "r²SCAN", "starting_structure": "a calculated one from the Alexandria database"}, "values": {"plasma_frequency_eV": 2.85, "rms_fermi_velocity_1e5_m_per_s": 4.94, "resistivity_times_mean_free_path_1e-16_ohm_m2": 31.8, "lowest_plasma_frequency_eV": 2.36, "highest_plasma_frequency_eV": 3.63, "resistivity_times_mean_free_path_along_best_axis_1e-16_ohm_m2": 20.9, "resistivity_times_mean_free_path_along_worst_axis_1e-16_ohm_m2": 43.2}, "ground_state": {"method": "r²SCAN", "program": "dft", "energy_above_hull_meV_per_atom": 90, "magnetic_order": "none"}, "notes_on_the_results": {"notes": ["The plasma frequency is 2.36 eV in the ab plane and 3.63 along c, with a root mean square of 2.85. On their own k-mesh, these sums have 0.26 states per eV and atom at the Fermi level.", "The resistivity times λ is 43.2 × 10⁻¹⁶ Ω m² in the ab plane and 20.9 along c, with a harmonic mean of 31.8."]}, "run_times": {"this_property": ["r²SCAN single point with band energies, 2 runs (8 atoms, 7×7×7 k-mesh): 40 s (bands at 50 k-points) and 63 s (bands at 126 k-points) on 4 vCPUs (Intel Xeon).", "r²SCAN single point with band energies, 3 runs (8 atoms, 7×7×7 k-mesh): from 14 s (bands at 320 k-points) to 19 s (bands at 288 k-points) on 16 vCPUs (AMD EPYC), summing to 48 s.", "BoltzTraP2, band interpolation and Boltzmann transport, 3 runs (8 atoms, 4 bands): from 5 s (50 irreducible k-points) to 6 s (288 irreducible k-points) on 4 vCPUs (AMD EPYC), summing to 17 s.", "Together these used 21 vCPU-minutes."]}}